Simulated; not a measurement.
{"formula": "ZnBeTe2", "space_group": "P-4m2", "property": "Seebeck coefficient against doping and temperature", "of": {"carriers": "holes"}, "method": {"name": "Boltzmann equation at a constant relaxation time, on r²SCAN's bands with spin–orbit coupling and without rVV10", "program": "The DFT code and BoltzTraP2 26.3.1", "known_error": "In our only tests with gaps over 1 eV in r²SCAN, on three oxides and TiCoSb, whose gaps reach 2.2 eV, it fell short of all 14 measured coefficients, typically by a third."}, "notes": ["Each mass is that of one parabolic band with as many holes and the same conductivity or Seebeck coefficient.", "The values without an axis are for grains of all orientations side by side.", "While one sign of carrier conducts, the coefficient depends on how the relaxation time changes with energy, and not on its length. The second set of values has scattering in proportion to the density of states, which in doped crystals missed measurements by more, nearly always falling short, and sometimes had the wrong sign.", "Doping only moves the Fermi level in the static crystal's bands, which is crude at 10²¹ per cm³. Phonon drag and polarons are left out, and whether the crystal can be so doped or so heated isn't calculated.", "The remaining notes are on the crystal's structure and ground state.", "The gap in r²SCAN+rVV10 is typically 20 to 30% too narrow, by our tests.", "With spin–orbit coupling a gap in r²SCAN+rVV10 is usually too narrow, so it needn't be nearer the real one than the gap without."], "values": {"net_doping_per_cm3": [1e+18, 1e+19, 1e+20, 1e+21], "seebeck_coefficient_microvolt_per_K": {"300 K": [374, 203, 98, 29], "600 K": [523, 331, 169, 58], "900 K": [600, 404, 222, 87]}, "seebeck_coefficient_with_scattering_by_density_of_states_microvolt_per_K": {"300 K": [278, 107, 47, 8], "600 K": [407, 220, 92, 19], "900 K": [490, 296, 136, 33]}, "seebeck_coefficient_by_axis_microvolt_per_K": {"a": {"300 K": [367, 197, 97, 29], "600 K": [518, 327, 168, 58], "900 K": [597, 402, 221, 87]}, "c": {"300 K": [393, 219, 101, 29], "600 K": [534, 341, 172, 59], "900 K": [606, 409, 224, 87]}}, "conductivity_over_relaxation_time_1e18_per_ohm_m_s": {"300 K": [0.069, 0.62, 5.3, 44], "600 K": [0.056, 0.55, 5.2, 44], "900 K": [0.052, 0.52, 5.0, 43]}, "conductivity_over_relaxation_time_by_axis_1e18_per_ohm_m_s": {"a": {"300 K": [0.075, 0.67, 5.4, 45], "600 K": [0.059, 0.58, 5.3, 44], "900 K": [0.054, 0.53, 5.1, 43]}, "c": {"300 K": [0.055, 0.53, 5.1, 43], "600 K": [0.051, 0.51, 5.0, 42], "900 K": [0.049, 0.49, 4.8, 41]}}, "undoped_seebeck_coefficient_microvolt_per_K": {"900 K": -129}, "undoped_seebeck_coefficient_with_scattering_by_density_of_states_microvolt_per_K": {"900 K": -441}, "undoped_seebeck_coefficient_by_axis_microvolt_per_K": {"a": {"900 K": -17}, "c": {"900 K": -310}}, "undoped_conductivity_over_relaxation_time_1e18_per_ohm_m_s": {"900 K": 5.5e-05}, "undoped_conductivity_over_relaxation_time_by_axis_1e18_per_ohm_m_s": {"a": {"900 K": 5.1e-05}, "c": {"900 K": 6.3e-05}}, "undoped_carriers_of_each_sign_per_cm3": {"900 K": 460000000000000.0}, "fermi_level_below_the_valence_band_top_eV": {"300 K": [-0.04, 0.03, 0.14, 0.44], "600 K": [-0.16, -0.04, 0.12, 0.43], "900 K": [-0.31, -0.13, 0.08, 0.42]}, "conductivity_mass_in_electron_masses": {"300 K": [0.41, 0.45, 0.53, 0.63], "600 K": [0.5, 0.51, 0.54, 0.64], "900 K": [0.54, 0.54, 0.56, 0.66]}, "seebeck_mass_in_electron_masses": {"300 K": [0.39, 0.46, 0.76, 0.96], "600 K": [0.63, 0.65, 0.79, 0.99], "900 K": [0.76, 0.77, 0.83, 1.0]}, "highest_power_factor_over_relaxation_time_1e10_W_per_m_K2_s": {"300 K": 5.3, "600 K": 17, "900 K": 33}, "doping_at_that_power_factor_per_cm3": {"300 K": 1e+20, "600 K": 3e+20, "900 K": 6e+20}, "seebeck_coefficient_at_that_power_factor_microvolt_per_K": {"300 K": 83, "600 K": 110, "900 K": 113}, "with_a_coefficient_of_at_least_100_microvolt_per_K": {"highest_power_factor_over_relaxation_time_1e10_W_per_m_K2_s": {"300 K": 5.1}, "doping_at_that_power_factor_per_cm3": {"300 K": 1e+20}, "seebeck_coefficient_at_that_power_factor_microvolt_per_K": {"300 K": 100}}, "gap_of_these_bands_eV": 1.77}, "structure": {"cell": {"a": 4.132, "c": 5.899}, "sites": [["Zn", "1a", 0, 0, 0], ["Be", "1c", 0.5, 0.5, 0.5], ["Te", "2g", 0, 0.5, 0.2703]], "relaxed_in": "r²SCAN+rVV10", "starting_structure": "a calculated one, made by putting other elements into a structure from the Materials Project or the Crystallography Open Database and relaxing it with the learned potential PET-OMat"}, "ground_state": {"method": "r²SCAN+rVV10", "program": "dft", "energy_above_hull_meV_per_atom": 18, "magnetic_order": "none"}, "notes_on_the_results": {"notes": ["The bands have a gap of 1.77 eV, against a gap of 2.05 eV without spin–orbit coupling.", "Within 0.3 eV of their top, the valence bands have maxima at Γ (one valley) and at Γ (one valley, 0.12 eV lower).", "The sums count the calculated bands' states within 1.2 eV of the band edges, with BoltzTraP2's limit on the Fermi function's argument (fd._FD_XMAX) set to 60. For the second set, our script finds the mean squared velocity at each energy in bins of 0.005 meV, on up to eight randomly shifted k-meshes.", "BoltzTraP2 interpolated the bands from 212 k-points that symmetry leaves distinct, and misses further points near the edges by about 1 meV. As a check, the sums were repeated with those further points in the interpolation, with other random shifts. That changes the given tables of Seebeck coefficients and conductivities by 1% or less, with a coefficient's size taken as at least 86 μV/K and at most 500.", "The undoped values hang on the gap, and the coefficient above all on the assumption that electrons and holes have the same relaxation time. At 900 K they hold only for a perfect crystal, since a real one's defects can outnumber so few carriers. At 300 and 600 K so few carriers cross the gap that they aren't given.", "The highest power factor is sought among the dopings of 10¹⁷ to 10²¹ per cm³ that give the coefficient the carriers' own sign, and leave the Fermi level within 0.5 eV of the gap. At 300 K its coefficient is under 100 μV/K in size, so the carriers' own conduction of heat would leave a poor thermoelectric."]}, "run_times": {"this_property": ["r²SCAN single point, 2 runs (4 atoms): 4 s (96 k-points) and 8 s (392 k-points) on 4 vCPUs (AMD EPYC).", "r²SCAN single point with band energies, 3 runs (4 atoms, 96 k-points): from 4 s (bands at 16 k-points) to 9 s (bands at 79 k-points) on 4 vCPUs (AMD EPYC), summing to 19 s.", "r²SCAN+SOC single point with band energies, 3 runs (4 atoms, 96 k-points): from 5 s (bands at 6 k-points) to 10 s (bands at 63 k-points) on 4 vCPUs (AMD EPYC), summing to 24 s.", "r²SCAN+SOC single point with band energies (4 atoms, 96 k-points, bands at 129 k-points): 10 s on 16 vCPUs (AMD EPYC).", "BoltzTraP2, band interpolation and Boltzmann transport, 2 runs (4 atoms, 12 bands): 37 s (248 irreducible k-points) and 44 s (212 irreducible k-points) on 4 vCPUs (AMD EPYC).", "BoltzTraP2, band interpolation and search for valleys (4 atoms, 12 bands, 212 irreducible k-points): 15 s on 4 vCPUs (AMD EPYC).", "Together these used 13 vCPU-minutes."]}}